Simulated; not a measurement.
{"material": "A free film of cubic (Fm-3m) ZrO2 with (111) faces, 5 layers of cations thick, with its lattice free, bare", "series": ["A free film of cubic (Fm-3m) ZrO2 with (111) faces, 5 layers of cations thick, bare. What changes is the strain.", "A free film of ZrO2 with faces that come from the fluorite cube's {111}, 5 layers of cations thick, with its lattice free, bare. What changes is the phase and its face.", "A free film of a compound in the phase cubic (Fm-3m) with (111) faces, 5 layers of cations thick, with its lattice free, bare. What changes is the compound."], "method": "Plane-wave PAW DFT in VASP 6.6.1, with static nuclei and a 600 eV cutoff, on a neutral periodic film of Zr20O40 with 14 Å of vacuum and a dipole correction. It was cut from the crystal's r²SCAN+rVV10 structure (indexed on a cell of 5.080, 5.080 and 5.080 Å at 90.0°, 90.0° and 90.0°), with a face of 7.184 × 7.184 Å at 60.0°. Energies are on a 1×2 k-mesh that is shifted off Γ. Levels are on a 2×2 one with Γ, which can miss a band's edge, and so are HSE06's energies, as differences from r²SCAN+rVV10's. One-shot HSE06 is HSE06's energy and levels on r²SCAN+rVV10's orbitals, without self-consistency. There is no vibrational energy, substrate or electrode. It began as the film that was found at that lattice with the help of the learned potential PET-MAD, whose search is in its own record, and r²SCAN+rVV10 then relaxed its atoms and its face's cell, with steps from PET-MAD. Areas are those before that, and its bonds are compared with the crystal's with that strain undone. It was held to the symmetry that it was cut with. The other functionals' values are single points on that structure and on its crystal's. By our own marks, a film keeps its phase if at most a twentieth of its middle layers' bonds break, as few are new, and as vectors they lie within 0.11 Å of the crystal's on average. A bond that moves by over 1.2 Å counts as broken.", "known_errors": ["r²SCAN+rVV10's bare surface energies, as means over Wulff shapes, against 17 measured on oxides, nearly all by calorimetry on powders: 28% off on average (our mark is 25%), and 7 are too large in size; the changes between them are 79% off (mark 50%), and 37 of 49 go the right way. This missed our marks. The measurements disagree too: monoclinic ZrO2 has 3.45 J/m² by its heat of solution (Radha et al., 2009), and 1.93 by that of adsorbing water (Drazin and Castro, 2015).", "r²SCAN+rVV10's shifts of the outer atoms, against 18 from diffraction on TiO2, Al2O3, MgO and ZnO: 64% off on average (our mark is 40%), and 12 are too large in size; 16 of 18 have the right sign. This missed our marks.", "The crystals' ionisation energies in HSE06, one-shot or self-consistent, against 9 from photoemission on oxides and GaN: 7% off on average (our mark is 10%), and 3 are too large in size; the changes between them are 71% off (mark 50%), and 24 of 27 go the right way. This missed our marks.", "A search with twice the effort, from another seed, found a lower form, by over 0.02 J/m², in 0 of 40 bare films that keep their phase. The largest gain was 0.00 J/m², or 0% of their mean surface energy.", "The records give the forms so found, but a film with no such start may have missed as much.", "In PBEsol, Quantum ESPRESSO's energies for each area differ from VASP's by 1.1% on average, in 82 of our bare films.", "On average over the 319 of our bare ZrO2 films that had both, one-shot HSE06 differs from self-consistent HSE06 by 0.2% in the energy for each area, +0.05 eV (+0.6%) in the ionisation energy and +0.12 eV (+2.4%) in the gap."], "thickness_at_the_crystal's_density_nm": 1.47, "r²SCAN+rVV10_phase": "Of the 64 bonds that its middle has as cut, it has broken 0, and it has made 0 new. As vectors they lie 0.04 Å from the crystal's. The coordination there is 7.9. So it keeps its phase, but only while its symmetry is held. Without its symmetry, it relaxed to a film that lies 0.43 eV a cell (21 meV per cation) lower in r²SCAN+rVV10. Of the 64 bonds that that one's middle has as cut, it has broken 0, and it has made 0 new. As vectors they lie 0.22 Å from the crystal's. The coordination there is 7.0. So it has left its phase, as it was cut. Of the compound's crystals that we calculated, each turned and strained to fit, the nearest to its middle is tetragonal (P4₂/nmc), with the atoms a root-mean-square 0.05 Å off, and the next is cubic P-43m (the rhombohedral R3m phase before any strain), at 0.15 Å.", "energies": {"about": "The film's energy over that of its crystal, for the area of its two faces, so it's their mean.", "surface_energy_J_per_m2": {"r²SCAN+rVV10": 1.145, "r²SCAN": 0.931, "PBEsol": 0.87, "LDA": 1.045, "one-shot HSE06": 0.82, "spread_as_percent_of_the_main_value": 28}, "the_compound's_usual_phase": "monoclinic (P2₁/c)", "the_film's_energy_over_that_phase's_crystal_meV_per_cation": {"r²SCAN+rVV10": 457.4, "r²SCAN": 427.3, "PBEsol": 386.1, "LDA": 386.3, "one-shot HSE06": 403.1}, "its_own_crystal's_part_of_that_meV_per_cation": {"r²SCAN+rVV10": 138.1, "r²SCAN": 167.6, "PBEsol": 143.3, "LDA": 94.9, "one-shot HSE06": 174.4}}, "r²SCAN+rVV10_stress": {"principal_strains_percent": [-2.25, -2.25], "energy_gained_by_freeing_the_lattice_meV_per_cation": 36.0}, "levels_eV": {"the_top's_vacuum_over_the_bottom's": {"r²SCAN+rVV10": 0.0, "r²SCAN": 0.0, "PBEsol": 0.0, "LDA": 0.0}, "about_the_edges": "Against the vacuum beside each face. The film's own edges are its last filled and first empty levels, wherever in the film they lie. The crystal's edges are those of the bulk, placed by the mean potential at the middle layers' cations, so they leave out surface states and confinement.", "the_film's_own_edges": {"r²SCAN+rVV10": {"top": {"ionisation_energy": 7.44, "electron_affinity": 3.32}, "bottom": {"ionisation_energy": 7.44, "electron_affinity": 3.32}, "gap": 4.12}, "one-shot HSE06": {"top": {"ionisation_energy": 8.15, "electron_affinity": 2.83}, "bottom": {"ionisation_energy": 8.15, "electron_affinity": 2.83}, "gap": 5.32}}, "the_crystal's_edges": {"r²SCAN+rVV10": {"top": {"ionisation_energy": 7.25, "electron_affinity": 3.37}, "bottom": {"ionisation_energy": 7.25, "electron_affinity": 3.37}, "gap": 3.88}, "one-shot HSE06": {"top": {"ionisation_energy": 7.95, "electron_affinity": 2.87}, "bottom": {"ionisation_energy": 7.95, "electron_affinity": 2.87}, "gap": 5.08}}}, "r²SCAN+rVV10_structure": {"about": "Coordinations are Hoppe's effective ones, with their weighted bond lengths. An anion's charge is Bader's, with its hydrogens'. A face's anions are those down to 1.2 Å under its outer layer of cations.", "space_group_within_0.05_A": "P-3m1", "its_cut_leaves_two_like_faces": true, "the_crystal": {"coordination": 8.0, "bond_A": 2.2, "bader_charge_e": 2.72, "anions": ["8 O on 4 cations at 2.20 Å, -1.36 e"]}, "layers_of_cations_from_the_top": {"coordination": [7.0, 8.0, 7.9, 8.0, 7.0], "bond_A": [2.182, 2.182, 2.186, 2.182, 2.182], "bader_charge_e": [2.69, 2.71, 2.71, 2.71, 2.69]}, "spacings_between_them_A": [2.972, 3.024, 3.024, 2.972], "their_changes_from_the_crystal's_percent": [1.4, 3.1, 3.1, 1.4], "each_face's_anions_and_any_foreign_ones_inside": {"top": ["4 O on 3 cations at 2.19 Å, -1.34 e", "4 O on 4 cations at 2.18 Å, -1.35 e"], "bottom": ["4 O on 3 cations at 2.19 Å, -1.34 e", "4 O on 4 cations at 2.18 Å, -1.35 e"]}, "cell_A": [[7.022, 0.0, 0.0], [3.511, 6.081, 0.0], [0.0, 0.0, 27.7]], "fractional_positions": {"O": "0.1667 0.1667 0.7466; 0.6667 0.6667 0.7466; 0.1667 0.6667 0.7466; 0.6667 0.1667 0.7466; 0.3333 0.3333 0.6886; 0.8333 0.8333 0.6886; 0.8333 0.3333 0.6886; 0.3333 0.8333 0.6886; 0.5000 0.5000 0.6372; 0.0000 0.0000 0.6372; 0.5000 0.0000 0.6372; 0.0000 0.5000 0.6372; 0.6667 0.6667 0.5812; 0.1667 0.1667 0.5812; 0.1667 0.6667 0.5812; 0.6667 0.1667 0.5812; 0.8333 0.8333 0.5279; 0.3333 0.3333 0.5279; 0.8333 0.3333 0.5279; 0.3333 0.8333 0.5279; 0.0000 0.0000 0.4721; 0.5000 0.5000 0.4721; 0.5000 0.0000 0.4721; 0.0000 0.5000 0.4721; 0.1667 0.1667 0.4188; 0.6667 0.6667 0.4188; 0.1667 0.6667 0.4188; 0.6667 0.1667 0.4188; 0.3333 0.3333 0.3628; 0.8333 0.8333 0.3628; 0.8333 0.3333 0.3628; 0.3333 0.8333 0.3628; 0.5000 0.5000 0.3114; 0.0000 0.0000 0.3114; 0.5000 0.0000 0.3114; 0.0000 0.5000 0.3114; 0.1667 0.1667 0.2534; 0.6667 0.6667 0.2534; 0.1667 0.6667 0.2534; 0.6667 0.1667 0.2534", "Zr": "0.0000 0.0000 0.7165; 0.0000 0.5000 0.7165; 0.5000 0.0000 0.7165; 0.5000 0.5000 0.7165; 0.3333 0.3333 0.6092; 0.3333 0.8333 0.6092; 0.8333 0.3333 0.6092; 0.8333 0.8333 0.6092; 0.6667 0.6667 0.5000; 0.6667 0.1667 0.5000; 0.1667 0.6667 0.5000; 0.1667 0.1667 0.5000; 0.0000 0.0000 0.3908; 0.0000 0.5000 0.3908; 0.5000 0.0000 0.3908; 0.5000 0.5000 0.3908; 0.3333 0.3333 0.2835; 0.3333 0.8333 0.2835; 0.8333 0.3333 0.2835; 0.8333 0.8333 0.2835"}}, "run_times": ["a crystal's r²SCAN+rVV10 relaxation in VASP, with steps from PET-MAD, 2 runs (12 atoms): 330 to 446 s each on 8 vCPUs (Intel Xeon).", "a search of the faces with the learned potential PET-MAD, 2 runs (60 atoms): 528 to 538 s each on 16 vCPUs (AMD EPYC, Intel Xeon).", "a film's r²SCAN+rVV10 relaxation in VASP, with steps from PET-MAD, 7 runs (60 atoms): 494 to 2,919 s each on 16 vCPUs (AMD EPYC, Intel Xeon).", "relaxations with the learned potential PET-MAD, 2 runs (60 atoms): 88 to 90 s each on 8 vCPUs (AMD EPYC, Intel Xeon).", "a film's single points in VASP, in r²SCAN+rVV10, r²SCAN, PBEsol and the LDA, with Bader's charges by critic2 (60 atoms): 1,332 s on 16 vCPUs (AMD EPYC).", "a film's one-shot HSE06 single point in VASP, after one in r²SCAN+rVV10 (60 atoms): 1,540 s on 16 vCPUs (AMD EPYC).", "a crystal's single points in VASP, in r²SCAN+rVV10, r²SCAN, PBEsol and the LDA, with Bader's charges by critic2, 2 runs (12 atoms): 271 to 314 s each on 8 vCPUs (AMD EPYC).", "a crystal's one-shot HSE06 single point in VASP, after one in r²SCAN+rVV10, 3 runs (12 atoms): 185 to 311 s each on 8 vCPUs (AMD EPYC).", "a crystal's r²SCAN+rVV10 relaxation in VASP, with steps from PET-MAD, 10 runs (12 to 24 atoms): 274 to 1,537 s each on 16 vCPUs (AMD EPYC, Intel Xeon).", "a crystal's single points in VASP, in r²SCAN+rVV10, r²SCAN, PBEsol and the LDA, with Bader's charges by critic2 (12 atoms): 179 s on 16 vCPUs (AMD EPYC)."]}